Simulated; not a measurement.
{"formula": "Nb4V2Si3C3", "space_group": "C2/c", "property": "magnetic ground state among collinear orders", "method": {"name": "r²SCAN", "program": "dft", "known_error": "On metals of V to Ni other than oxides and halides in our tests, it told rightly whether a magnet has a net moment or is an antiferromagnet in 82 of 96, made strong magnets' net moments 14% too large on average, and gave moments to 13 of 22 that have no magnetic order. Its competing phases and elements may have used any of our builds. Put on one zero, their energies agreed within 0.13 meV per atom in nine of ten, but about one magnetic run in fifty ended in another state."}, "notes": ["The moments are spins alone, and a site's is that within a sphere whose radius is about 0.4 of its atom's shortest bond.", "Plain r²SCAN's moments in the antiferromagnetic metals that we tested were about right where the measured ones are large, but 1 to 2 μB too high where those are about 2 μB or less. Plain r²SCAN also gives moments, small or large, to many metals that have no magnetic order."], "caution": "Some of these results are doubtful; see the notes after them.", "structure": {"cell": {"a": 9.347, "b": 5.391, "c": 12.723, "beta": 104.16}, "sites": [["Nb", "8f", 0.1167, 0.082, 0.1007], ["Nb", "8f", 0.2157, 0.084, 0.3993], ["V", "8f", 0.0564, 0.4155, 0.9159], ["Si", "4e", 0, 0.8659, 0.25], ["Si", "8f", 0.1415, 0.4425, 0.2504], ["C", "4c", 0.25, 0.25, 0], ["C", "8f", 0.0816, 0.2554, 0.5]], "relaxed_in": "r²SCAN", "starting_structure": "a calculated one from the Open Quantum Materials Database"}, "values": {"magnetic_order": "antiferromagnetic", "kind_of_order_is_decided_in_this_method": false, "net_moment_μB_per_formula_unit": 0.0, "site_moments_μB": {"V": [0.25, -0.25]}, "list_of_orders": [{"order": "the ground state's order (spins opposed in none of the V–V pairs at 4.10 Å and half at 4.13 Å)", "energy_meV_per_magnetic_atom": -2.4}, {"order": "spins opposed in none of the V–V pairs at 4.10 Å and all at 4.13 Å", "energy_meV_per_magnetic_atom": -1.5}, {"order": "parallel spins", "energy_meV_per_magnetic_atom": 0}, {"order": "no moments", "energy_meV_per_magnetic_atom": 2.0}]}, "ground_state": {"method": "r²SCAN", "program": "dft", "energy_above_hull_meV_per_atom": 68}, "notes_on_the_results": {"notes": ["By their coarse meshes of k-points, the list's energies can be several meV off.", "The magnetic order is undecided, since the lowest states are too close to rank with confidence. One of them has a net moment of 0.6 μB per formula unit, and the values are for another. Spins are parallel out to 4.09 Å, and opposed in half of the V–V pairs at 4.13 Å and in 3/4 at 5.18 Å. DFT often gives a metal weak moments that the real one lacks, so this one's may not be real.", "This is the lowest state found from 11 collinear starts. The list's distances and energies, per V, are from rougher runs with fewer k-points, on the structure relaxed from parallel spins. With the two compared states relaxed and with the full k-points, this state lies 2.0 meV per V below parallel spins."]}}